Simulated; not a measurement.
{"formula": "Ti3Pt2Ga", "space_group": "P4/mmm", "property": "plasma frequency and Fermi velocity", "method": {"name": "r²SCAN", "program": "The DFT code and BoltzTraP2 26.3.1", "known_error": "In our tests on 28 metals, its plasma frequencies missed the measured ones by 13% in the median and were mostly too high, most of all in the magnets Fe and FeSn, at 1.7 and 2.6 times the measured."}, "notes": ["BoltzTraP2 interpolated the bands from 306 irreducible k-points. The sums over the Fermi surface are at 300 K, without spin–orbit coupling. The plasma frequency is Drude's, unscreened. All electrons are taken to have one mean free path λ, which isn't calculated. Correlations that make electrons heavier are left out.", "These are the figures of the magnetic order that is given, and can change much with that order.", "The remaining notes are on the crystal's structure and ground state.", "r²SCAN can give a metal moments that are too large, or that the real one lacks, and can choose the wrong order."], "caution": "The crystal's structure or ground state is in some doubt; see the notes after the results.", "structure": {"cell": {"a": 2.817, "c": 11.719}, "sites": [["Ti", "1a", 0, 0, 0], ["Ti", "2g", 0, 0, 0.3293], ["Pt", "2h", 0.5, 0.5, 0.1657], ["Ga", "1d", 0.5, 0.5, 0.5]], "relaxed_in": "r²SCAN", "starting_structure": "a calculated one from the Alexandria database"}, "values": {"plasma_frequency_eV": 3.55, "rms_fermi_velocity_1e5_m_per_s": 3.69, "resistivity_times_mean_free_path_1e-16_ohm_m2": 15.1, "lowest_plasma_frequency_eV": 2.54, "highest_plasma_frequency_eV": 3.96, "resistivity_times_mean_free_path_along_best_axis_1e-16_ohm_m2": 12.4, "resistivity_times_mean_free_path_along_worst_axis_1e-16_ohm_m2": 27.3}, "ground_state": {"method": "r²SCAN", "program": "dft", "energy_above_hull_meV_per_atom": 30, "magnetic_order": "antiferromagnetic", "kind_of_order_is_decided_in_this_method": false}, "notes_on_the_results": {"notes": ["The plasma frequency is 3.96 eV in the ab plane and 2.54 along c, with a root mean square of 3.55. On their own k-mesh, these sums have 0.55 states per eV and atom at the Fermi level.", "The resistivity times λ is 12.4 × 10⁻¹⁶ Ω m² in the ab plane and 27.3 along c, with a harmonic mean of 15.1.", "The remaining notes are on the crystal's structure and ground state.", "The magnetic order is undecided, since the lowest states are too close to rank with confidence."]}, "run_times": {"this_property": ["r²SCAN single point with band energies, 5 runs (12 atoms, 1,024 k-points, spin-polarised): from 28 s (bands at 64 k-points) to 54 s (bands at 320 k-points) on 16 vCPUs (AMD EPYC), summing to 3.5 min.", "BoltzTraP2, band interpolation and Boltzmann transport, 3 runs (12 atoms): from 10 s (22 bands, 135 irreducible k-points) to 12 s (26 bands, 306 irreducible k-points) on 4 vCPUs (AMD EPYC), summing to 33 s.", "Together these used 58 vCPU-minutes."]}}